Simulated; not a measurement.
{"formula": "CeNbO4I", "space_group": "C2/m", "property": "electric field gradients and quadrupole couplings", "method": {"name": "r²SCAN", "program": "dft", "known_error": "In our tests on 74 crystals, none a known magnet or with a U, 83 quadrupole couplings lay typically 10% from the measured ones, but small ones can be far off, and in four salts with nearly degenerate d orbitals Fe's Mössbauer splittings were mostly 1.6 to 3 times too large."}, "notes": ["The gradients are for atoms at rest. Vzz is the tensor's principal value of largest size. A coupling is the size of eQVzz/h, for the isotope's tabulated quadrupole moment Q (Stone, IAEA, INDC(NDS)-0833, 2021). A site's number counts its element's sites in the structure's order.", "Spin–orbit coupling is left out, which can move the gradients at and beside Ce and I. In our tests it moved some heavy elements' by next to nothing, and Bi's in Bi₂Se₃ by over half.", "The gradients are those of the magnetic state, whose order, uneven filling of the orbitals or slight distortion can give a site a gradient or an asymmetry that the structure's symmetry forbids. Where it makes a site's atoms differ, the largest is given. An NQR line leaves out the hyperfine field of that order, which would split it.", "The remaining notes are on the crystal's structure and ground state.", "r²SCAN leaves the 4f electron of trivalent Ce at the Fermi level, which can make an insulator a metal. A partly filled 4f shell has several states in r²SCAN, and a calculation can end in one that is up to 0.1 eV per atom above the lowest.", "Without a U, r²SCAN can turn an insulating oxide or halide with moments into a metal.", "r²SCAN can give a metal moments that are too large, or that the real one lacks, and can choose the wrong order."], "caution": "Some of these results are doubtful; see the notes after them.", "structure": {"cell": {"a": 11.987, "b": 7.085, "c": 6.79, "beta": 108.77}, "sites": [["Ce", "4i", 0.2357, 0, 0.3573], ["Nb", "4i", 0.1192, 0, 0.7311], ["O", "4i", 0.046, 0, 0.3481], ["O", "4i", 0.1692, 0, 0.0153], ["O", "8j", 0.2009, 0.1959, 0.6514], ["I", "4i", 0.4985, 0, 0.7552]], "relaxed_in": "r²SCAN", "starting_structure": "a calculated one from the Alexandria database"}, "values": {"sites": {"Ce": {"Vzz_1e21_V_per_m2": null}, "Nb": {"Vzz_1e21_V_per_m2": 11.7, "asymmetry": 1.0, "isotope": "93Nb", "quadrupole_coupling_size_MHz": 90.3, "highest_NQR_line_MHz": 13.8}, "O1": {"Vzz_1e21_V_per_m2": 2.21, "asymmetry": 0.42, "isotope": "17O", "quadrupole_coupling_size_MHz": 1.37, "highest_NQR_line_MHz": 0.397}, "O2": {"Vzz_1e21_V_per_m2": -1.05, "asymmetry": 0.0, "isotope": "17O", "quadrupole_coupling_size_MHz": 0.65, "highest_NQR_line_MHz": 0.195}, "O3": {"Vzz_1e21_V_per_m2": -2.6, "asymmetry": 0.21, "isotope": "17O", "quadrupole_coupling_size_MHz": 1.61, "highest_NQR_line_MHz": 0.478}, "I": {"Vzz_1e21_V_per_m2": 55.5, "asymmetry": 0.44, "Vzz_axis": "along c (towards a neighbouring I)", "isotope": "127I", "quadrupole_coupling_size_MHz": 923, "highest_NQR_line_MHz": 268}}}, "ground_state": {"method": "r²SCAN", "program": "dft", "energy_above_hull_meV_per_atom": 81, "magnetic_order": "ferromagnetic", "kind_of_order_is_decided_in_this_method": false}, "notes_on_the_results": {"notes": ["In 10²¹ V/m², Vzz comes out as +10.7 (asymmetry 0.65) at Ce. That isn't given as a value, since the f shell may be partly filled, and this calculation can't be relied on for which of its orbitals are filled.", "By Löwdin's projections, I's p orbital along the axis of Vzz holds 1.51 electrons, and the two across it 1.84 each on average. These counts move charge from anions to cations, so they compare only between sites with like neighbours, and to about 0.03 electron. In our tests such counts followed large changes of a gradient, but not always those of about 10%.", "At Nb, O1, O2 and O3, a coarser mesh of k-points may change the gradient by up to a quarter, or by 0.04 × 10²¹ V/m² where it is small.", "Where the asymmetry is near 1, Vzz's sign and axis say little.", "The remaining notes are on the crystal's structure and ground state.", "The magnetic order is undecided, since the lowest states are too close to rank with confidence."]}, "run_times": {"this_property": ["r²SCAN single point with electric field gradients, 2 runs (14 atoms, spin-polarised): 3.0 min (392 k-points) and 5.9 min (768 k-points) on 16 vCPUs (Intel Xeon).", "r²SCAN single point (14 atoms, 384 k-points, spin-polarised): 3.1 min on 16 vCPUs (Intel Xeon).", "Together these used 3.2 vCPU-hours."]}}